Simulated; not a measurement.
{"formula": "ZnMnF5", "space_group": "C2/c", "property": "relaxed structure and formation energy", "method": {"name": "r²SCAN+U (U = 1.7 eV on Mn)", "program": "dft", "known_error": "On oxides and halides with a U in our tests, it missed measured formation enthalpies by 0.03 eV per atom and volumes by 1% on average. Its competing phases and elements may have used any of our builds. Put on one zero, their energies agreed within 0.13 meV per atom in nine of ten, but about one magnetic run in fifty ended in another state."}, "notes": ["The hull is built from a list of measured and predicted phases of these elements, in the same method. Most of those were relaxed by a learned potential and then loosely by DFT, which in a few left the potential's cell as it was.", "The energies of the metals with a U, and of O₂, F₂ and Cl₂, each have a shift that is fitted to measured formation enthalpies.", "In our tests on fluorides of Cr and Co, the method favoured the metal's higher valence by about 0.2 eV per metal atom, which bears on the energy above the hull.", "A label such as F1 counts that element's sites, in the structure's order.", "The formation energy is relative to hcp Zn, Mn's fitted energy and F₂'s fitted energy.", "Our list of phases has no other structure of this formula, so none was compared.", "The relaxed crystal is itself among the listed phases, one from the Materials Project.", "Its gap is called direct or indirect in the zone of the magnetic cell, which is twice as large as the crystal's primitive cell and folds its bands.", "In our tests on five chlorides and bromides, the gap in r²SCAN with a U was up to 1.5 eV too narrow. We have tested no fluoride, whose gap may be several eV too narrow.", "r²SCAN+U can choose the wrong magnetic order, or give one to a crystal that really has none."], "caution": "Some of these results are doubtful; see the notes after them.", "values": {"formation_energy_eV_per_atom": -2.668, "energy_above_hull_meV_per_atom": 34, "band_gap_eV": 2.05, "gap_is_direct": false, "least_direct_gap_eV": 2.15, "density_g_per_cm3": 4.04, "volume_Å3_per_atom": 12.64, "magnetic_order": "antiferromagnetic", "kind_of_order_is_decided_in_this_method": true, "net_moment_μB_per_formula_unit": 0.0, "dimensions_of_bonding": 3, "is_polar": false, "nearest_neighbours_Å": {"Mn–F": 1.84, "Zn–F": 1.97}, "neighbours": {"Zn": "5 F (2 at 1.97, 1 at 1.98 and 2 at 1.99 Å) [distorted ZnF₅ trigonal bipyramid]", "Mn": "6 F (2 at 1.84, 2 at 1.87 and 2 at 2.14 Å) [MnF₆ octahedron, uneven bonds, angles 83 to 97°]", "F1": "1 Zn at 1.98 Å and 2 Mn at 2.14 Å", "F2": "1 Mn at 1.87 Å and 1 Zn at 1.99 Å (Mn–F–Zn 147°)", "F3": "1 Mn at 1.84 Å and 1 Zn at 1.97 Å (Mn–F–Zn 166°)"}, "shortest_distances_of_other_pairs_Å": {"Zn–Mn": 3.44, "Mn–Mn": 3.92, "Zn–Zn": 3.94}, "lowest_mixture_of_other_formulas": [{"formula": "MnF3", "space_group": "C2/c", "share_of_atoms": 0.571, "formation_energy_eV_per_atom": -2.774, "structure_is_from": "the Materials Project"}, {"formula": "ZnF2", "space_group": "P4_2/mnm", "share_of_atoms": 0.429, "formation_energy_eV_per_atom": -2.605, "structure_is_from": "the Materials Project"}], "energy_above_that_mixture_meV_per_atom": 34}, "structure": {"cell": {"a": 8.632, "b": 5.965, "c": 7.848, "beta": 118.87}, "sites": [["Zn", "4e", 0, 0.4747, 0.25], ["Mn", "4a", 0, 0, 0], ["F", "4e", 0, 0.1435, 0.25], ["F", "8f", 0.0309, 0.2984, 0.9492], ["F", "8f", 0.2409, 0.0387, 0.642]], "relaxed_in": "r²SCAN+U (U = 1.7 eV on Mn)", "before_relaxation": {"source": "a calculated one from the Materials Project", "space_group": "C2/c", "cell": {"a": 8.816, "b": 6.087, "c": 8.055, "beta": 118.19}, "sites": [["Zn", "4e", 0, 0.4783, 0.25], ["Mn", "4a", 0, 0, 0], ["F", "4e", 0, 0.1461, 0.25], ["F", "8f", 0.0167, 0.3001, 0.9405], ["F", "8f", 0.2418, 0.0207, 0.6253]]}}, "notes_on_the_results": {"notes": ["DFT reaches this structure both by itself and after a learned potential has taken the relaxation's first steps. No distortion of lower symmetry was looked for, except any that an order of spins or orbitals brings, so the crystal may be unstable against one.", "In a separate calculation of its elastic constants at 0 K, a strain lowered the structure's energy, so it came out mechanically unstable. These values are for it undistorted.", "Through its 5 F, Zn shares corners with 6 Mn. Through its 6 F, Mn shares corners with 6 Zn and 2 Mn (Mn–F–Mn 133°).", "Occupations of the d shells' natural orbitals, out of 1 for each spin, with U = 1.7 eV on Mn: Mn, majority 0.99 × 3, 0.98, 0.35 and minority 0.21, 0.12, 0.09, 0.07, 0.05.", "The electrons with a U may settle in several states, and this is the lowest that a search found in this cell."]}, "run_times": {"relaxation_and_ground_state": ["r²SCAN+U single point, 16 runs (spin-polarised): from 7 s (14 atoms, 45 k-points, light settings) to 26 s (14 atoms, 240 k-points) on 4 vCPUs, summing to 3.7 min.", "r²SCAN+U single point, 5 runs (spin-polarised): from 5 s (28 atoms, 16 k-points, light settings) to 18 s (28 atoms, 120 k-points) on 16 vCPUs, summing to 48 s.", "r²SCAN+U search for the lowest filling of the orbitals, 3 runs (spin-polarised, light settings): from 15 s (28 atoms, 8 k-points) to 19 s (14 atoms, 16 k-points) on 4 vCPUs, summing to 52 s.", "r²SCAN+U relaxation, 2 runs (14 atoms, spin-polarised): 13 s (45 k-points, 6 steps) and 17 s (60 k-points, 7 steps) on 4 vCPUs.", "r²SCAN+U single point with band energies (28 atoms, 120 k-points, bands at 85 k-points, spin-polarised): 25 s on 16 vCPUs (AMD EPYC).", "r²SCAN+U single point with band energies (28 atoms, 120 k-points, bands at 25 k-points, spin-polarised): 44 s on 4 vCPUs (AMD EPYC 9R45).", "Together these used 43 vCPU-minutes."]}}